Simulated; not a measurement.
{"material": "amorphous SiO₂/largely crystalline HfO₂ with an oxide layer of Ti", "family": "dipole layers between amorphous silica and largely crystalline hafnia", "design": {"dopant": "Ti", "codopant": null, "share": 50}, "added_cations_1e14_per_cm2": {"Ti": 7.26}, "method": "Learned potentials made this structure. NEP89 quenched the two films, and PET-MAD relaxed them, and then, with every mass set to 25 u, melted the middle of the stack at 5000 K, held it at 3200 K for 4.5 ps, cooled it to 1400 K in 9 ps and then to 100 K, and relaxed it. r²SCAN at 500 eV (PAW, Γ point, dipole correction) then relaxed it for up to 12 steps, towards 0.12 eV/Å. Atoms tagged 0 stayed where the potentials put them, and those tagged 2 moved as one body. The undoped stacks' and crystalline oxides' values were calculated beforehand in the DFT code, with the same PAW files. A threshold shift is the vacuum step of a blank, which is the same stack with a layer of HfO₂, less this stack's.", "check_against_measurements": "This method missed its check: for six elements, differences between mean shifts were 0.32 V off, where 0.25 was allowed and predicting no change gives 0.44. That supports a large change's direction, and not its size. The other quantities are unchecked. Measured with Ti alone, in other stacks: about +0.25 V for 1 nm of its oxide (Maeng et al., Applied Physics Letters 96, 082905, 2010).", "limits": "There is no silicon channel, gate metal or fixed charge, and the layer was put at the interface by hand. The potentials have no explicit long-range electrostatics. PET-MAD's energies favour large dipoles more than r²SCAN's do, so it probably exaggerates differences between layers. The slab's free faces can set its gap. The melt's height is fixed by an assumed volume for each oxide, which the added thickness mostly repeats.", "note": "This is one small glass. Its step scatters from glass to glass by 0.6 to 1.2 V, depending on the layer, so only the mean of many is a prediction. A state's shares are as the DFT code divides it among the atoms, and another division would give other shares.", "zero_of_the_shifts": "The blank only adds HfO₂ to HfO₂, which should shift nothing, yet its vacuum step lies 0.26 ± 0.05 V from that of the stack with no layer, for an unknown cause. So the zero of these shifts is unsure by about that much, and those from the blank were mostly more negative than the measured ones. This layer's mean shift is negative from the blank and positive from the stack with no layer, so the calculation doesn't show which way it moves a threshold.", "threshold_shift_of_all_cells_V": {"mean": -0.029, "standard_error": 0.062, "cells": 127, "mean_from_the_stack_with_no_layer": 0.234}, "r2SCAN": {"vacuum_step_hafnia_less_silica_eV": -2.223, "slab_gap_eV": 3.041, "highest_filled_state_shares": {"O": 0.96, "Si": 0.03, "Hf": 0.0, "Ti": 0.02}, "lowest_empty_state_shares": {"O": 0.2, "Si": 0.01, "Hf": 0.02, "Ti": 0.77}, "threshold_shift_V": 0.927, "largest_force_left_eV_per_angstrom": 0.1, "dopants": {"Ti": {"effective_coordination_number": 4.46, "oxygen_bond_angstrom": 1.874, "share_of_its_oxygens_on_Si": 0.55, "share_of_its_oxygens_on_Hf": 0.45}}, "Si_O_Si_bridges": 36, "oxygens_on_one_Si": 24, "O_O_bonds": 0}, "structure_from_the_learned_potentials": {"cell_angstrom": [10.5, 10.5, 29.0], "elements": "O O Si O O O O Si O O O Si O O O Si O Si Si O O O O O O O Si O Si Si O O O Si O O Si O Si O Si O O O O Si O O Si O Si O O O O Si O O Si O O Si Si O O Si Si O Si Si O O O O Hf O O O O O O O O O Hf Hf O Hf Hf O O Hf O Hf O O O Hf O Hf Hf O O O O O O Hf Hf O O O Hf Hf O O Hf O Hf O O Hf O O O Hf O O O O Hf Hf O Hf O O O Hf O O O O Hf Hf Ti O O O O O O O O O Ti Ti Ti O Ti Ti O O O O Ti O O Ti", "tags": "100010011000011001001011001001101010111110011001111100111000010011110011221211122212221211122112112121212221221112121211222212211112221121112121111111111111111111111111", "positions_angstrom": [[6.307, 9.301, 9.875], [10.329, 9.98, 5.471], [3.38, 1.358, 6.174], [6.757, 5.049, 8.368], [0.478, 9.649, 10.16], [6.169, 8.656, 5.671], [4.841, 9.188, 7.854], [1.174, 6.984, 15.819], [9.734, 3.49, 13.188], [3.032, 5.545, 5.246], [8.821, 7.913, 5.547], [7.364, 7.682, 6.215], [7.902, 3.769, 6.399], [5.971, 4.668, 10.966], [3.77, 8.495, 10.077], [0.332, 0.782, 6.29], [10.494, 8.426, 7.58], [3.892, 2.17, 9.232], [10.331, 9.633, 8.669], [9.469, 2.91, 8.396], [7.175, 2.744, 9.647], [4.723, 3.605, 8.996], [8.935, 5.151, 15.221], [4.424, 0.695, 9.856], [10.488, 4.592, 6.691], [1.016, 7.548, 5.281], [8.795, 2.742, 9.833], [3.54, 8.05, 5.909], [9.413, 3.357, 6.835], [3.416, 7.233, 11.051], [1.143, 1.448, 12.122], [0.295, 0.471, 7.893], [3.813, 1.558, 14.027], [10.304, 8.426, 5.949], [0.784, 9.729, 13.021], [1.853, 0.997, 5.854], [0.874, 0.517, 16.865], [4.685, 6.99, 12.028], [2.113, 4.399, 10.368], [9.15, 4.064, 10.702], [8.019, 9.689, 13.611], [9.912, 2.078, 5.967], [6.963, 6.157, 5.911], [3.08, 5.737, 10.42], [1.022, 4.689, 9.197], [3.625, 4.202, 6.012], [1.872, 6.428, 7.412], [2.199, 7.248, 17.058], [7.615, 8.531, 9.279], [2.164, 7.678, 11.97], [6.193, 4.037, 9.512], [9.841, 0.095, 17.283], [3.558, 1.579, 7.781], [3.666, 2.724, 5.323], [2.736, 2.888, 10.147], [4.786, 9.613, 9.428], [1.735, 7.794, 14.55], [4.324, 0.111, 5.707], [2.386, 6.914, 5.928], [5.187, 4.408, 6.38], [7.48, 7.823, 7.814], [1.974, 8.658, 13.23], [4.714, 9.126, 6.252], [2.556, 3.998, 7.236], [4.079, 9.162, 15.896], [7.819, 5.506, 16.268], [10.127, 4.411, 11.935], [9.869, 5.98, 12.253], [6.7, 4.818, 6.757], [1.29, 4.928, 7.648], [8.015, 7.465, 10.445], [8.731, 9.665, 9.016], [6.422, 5.778, 23.689], [1.172, 8.532, 21.929], [10.412, 3.872, 14.961], [1.164, 5.804, 21.738], [7.572, 7.128, 16.086], [9.966, 9.859, 20.077], [1.105, 1.923, 17.755], [4.676, 8.534, 21.917], [4.675, 0.559, 21.732], [6.423, 0.528, 23.685], [6.355, 7.354, 20.034], [2.92, 5.779, 23.683], [9.925, 9.652, 22.226], [8.171, 1.815, 23.322], [2.941, 4.664, 20.12], [8.171, 7.064, 23.319], [1.219, 0.52, 19.615], [4.737, 9.868, 18.279], [1.138, 4.481, 18.235], [4.672, 1.816, 23.316], [4.671, 3.282, 21.927], [4.468, 0.692, 19.69], [7.849, 2.214, 18.307], [9.922, 8.216, 23.754], [6.54, 4.52, 16.323], [8.419, 0.476, 19.556], [6.42, 8.219, 23.741], [4.571, 6.201, 19.642], [4.672, 7.069, 23.311], [9.982, 1.85, 19.734], [6.42, 2.969, 23.75], [4.362, 4.482, 13.647], [1.168, 3.28, 21.926], [9.919, 5.775, 23.689], [8.178, 8.529, 21.929], [1.266, 6.049, 19.637], [9.917, 4.398, 22.219], [9.919, 2.967, 23.747], [1.678, 2.891, 14.284], [2.868, 7.223, 19.605], [8.331, 6.246, 19.664], [2.919, 4.4, 22.219], [9.728, 4.557, 20.046], [2.926, 8.218, 23.74], [4.935, 10.449, 14.612], [9.926, 0.526, 23.698], [9.907, 3.324, 18.395], [2.874, 9.944, 20.175], [2.92, 2.968, 23.746], [2.925, 9.651, 22.215], [8.178, 0.553, 21.741], [4.673, 5.804, 21.734], [8.82, 0.222, 12.703], [1.17, 1.815, 23.318], [2.927, 0.527, 23.683], [3.424, 3.21, 16.418], [8.06, 7.888, 18.38], [4.524, 4.823, 18.19], [8.018, 1.084, 16.434], [6.422, 4.4, 22.221], [8.169, 3.275, 21.926], [1.169, 7.066, 23.318], [2.759, 1.902, 19.7], [9.45, 2.683, 16.32], [8.169, 5.803, 21.737], [2.974, 3.426, 18.358], [6.545, 4.716, 19.944], [6.481, 10.133, 20.09], [1.168, 0.557, 21.737], [10.119, 7.077, 19.678], [6.429, 9.651, 22.216], [6.294, 3.772, 18.181], [3.409, 3.273, 14.654], [1.231, 4.298, 11.703], [8.375, 9.876, 15.243], [6.228, 1.14, 15.64], [10.247, 7.684, 16.321], [1.86, 10.034, 17.765], [3.18, 9.779, 13.433], [9.445, 1.457, 10.504], [1.178, 0.546, 15.316], [8.376, 5.08, 17.871], [1.918, 0.892, 13.621], [8.321, 6.862, 12.156], [8.676, 8.468, 16.666], [1.094, 5.421, 15.452], [6.289, 8.662, 18.704], [10.338, 0.271, 11.553], [5.006, 2.313, 18.624], [7.509, 10.099, 17.771], [7.063, 5.917, 13.082], [4.969, 7.501, 17.97], [3.452, 8.606, 17.438], [8.567, 8.217, 13.266], [6.397, 9.774, 13.513], [5.451, 5.424, 12.515]]}, "structure_after_r2SCAN": {"cell_angstrom": [10.5, 10.5, 29.0], "elements": "O O Si O O O O Si O O O Si O O O Si O Si Si O O O O O O O Si O Si Si O O O Si O O Si O Si O Si O O O O Si O O Si O Si O O O O Si O O Si O O Si Si O O Si Si O Si Si O O O O Hf O O O O O O O O O Hf Hf O Hf Hf O O Hf O Hf O O O Hf O Hf Hf O O O O O O Hf Hf O O O Hf Hf O O Hf O Hf O O Hf O O O Hf O O O O Hf Hf O Hf O O O Hf O O O O Hf Hf Ti O O O O O O O O O Ti Ti Ti O Ti Ti O O O O Ti O O Ti", "tags": "100010011000011001001011001001101010111110011001111100111000010011110011221211122212221211122112112121212221221112121211222212211112221121112121111111111111111111111111", "positions_angstrom": [[6.329, 9.305, 9.868], [10.329, 9.98, 5.471], [3.38, 1.358, 6.174], [6.757, 5.049, 8.368], [0.487, 9.653, 10.168], [6.169, 8.656, 5.671], [4.841, 9.188, 7.854], [1.418, 6.996, 15.878], [9.874, 3.531, 13.238], [3.032, 5.545, 5.246], [8.821, 7.913, 5.547], [7.364, 7.682, 6.215], [7.902, 3.769, 6.399], [6.003, 4.695, 10.959], [3.815, 8.494, 10.087], [0.332, 0.782, 6.29], [10.494, 8.426, 7.58], [3.898, 2.167, 9.227], [10.331, 9.633, 8.669], [9.469, 2.91, 8.396], [7.209, 2.759, 9.69], [4.723, 3.605, 8.996], [9.159, 5.21, 15.276], [4.448, 0.7, 9.85], [10.488, 4.592, 6.691], [1.016, 7.548, 5.281], [8.836, 2.753, 9.853], [3.54, 8.05, 5.909], [9.413, 3.357, 6.835], [3.479, 7.233, 11.061], [1.315, 1.461, 12.15], [0.295, 0.471, 7.893], [4.002, 1.581, 14.062], [10.304, 8.426, 5.949], [0.943, 9.763, 13.071], [1.853, 0.997, 5.854], [1.129, 0.514, 16.946], [4.749, 6.994, 12.044], [2.156, 4.418, 10.354], [9.216, 4.058, 10.738], [8.237, 9.724, 13.677], [9.912, 2.078, 5.967], [6.963, 6.157, 5.911], [3.13, 5.752, 10.414], [1.045, 4.706, 9.205], [3.625, 4.202, 6.012], [1.872, 6.428, 7.412], [2.474, 7.277, 17.089], [7.635, 8.546, 9.264], [2.254, 7.698, 12.005], [6.203, 4.031, 9.51], [10.089, 0.124, 17.393], [3.558, 1.579, 7.781], [3.666, 2.724, 5.323], [2.749, 2.894, 10.139], [4.809, 9.616, 9.421], [1.92, 7.812, 14.591], [4.324, 0.111, 5.707], [2.386, 6.914, 5.928], [5.187, 4.408, 6.38], [7.48, 7.823, 7.814], [2.126, 8.683, 13.268], [4.714, 9.126, 6.252], [2.556, 3.998, 7.236], [4.337, 9.211, 15.974], [8.075, 5.538, 16.363], [10.208, 4.431, 11.952], [9.945, 6.002, 12.248], [6.7, 4.818, 6.757], [1.29, 4.928, 7.648], [8.076, 7.491, 10.427], [8.734, 9.694, 9.0], [6.75, 5.811, 23.777], [1.5, 8.565, 22.016], [10.61, 3.91, 14.987], [1.492, 5.837, 21.825], [7.795, 7.161, 16.21], [10.289, 9.879, 20.169], [1.374, 1.919, 17.823], [5.004, 8.567, 22.004], [5.002, 0.592, 21.82], [6.75, 0.561, 23.772], [6.654, 7.368, 20.107], [3.247, 5.812, 23.771], [10.252, 9.685, 22.314], [8.498, 1.848, 23.409], [3.261, 4.688, 20.209], [8.499, 7.097, 23.406], [1.531, 0.533, 19.693], [5.011, 9.858, 18.392], [1.456, 4.48, 18.321], [5.0, 1.85, 23.403], [4.998, 3.315, 22.014], [4.777, 0.71, 19.779], [8.151, 2.221, 18.392], [10.25, 8.25, 23.841], [6.825, 4.516, 16.432], [8.747, 0.467, 19.599], [6.748, 8.252, 23.828], [4.871, 6.219, 19.718], [5.0, 7.102, 23.398], [10.287, 1.863, 19.812], [6.748, 3.002, 23.838], [4.522, 4.497, 13.706], [1.496, 3.313, 22.013], [10.247, 5.808, 23.777], [8.506, 8.562, 22.016], [1.569, 6.045, 19.722], [10.245, 4.432, 22.306], [10.246, 3.0, 23.834], [1.862, 2.892, 14.346], [3.166, 7.232, 19.657], [8.652, 6.277, 19.754], [3.246, 4.433, 22.306], [10.05, 4.576, 20.118], [3.253, 8.251, 23.828], [5.135, 10.487, 14.65], [10.253, 0.559, 23.786], [10.219, 3.319, 18.462], [3.186, 9.971, 20.266], [3.247, 3.001, 23.834], [3.253, 9.684, 22.303], [8.505, 0.586, 21.828], [5.001, 5.837, 21.821], [9.012, 0.31, 12.806], [1.498, 1.848, 23.406], [3.254, 0.56, 23.77], [3.702, 3.19, 16.482], [8.392, 7.948, 18.503], [4.839, 4.834, 18.278], [8.249, 1.099, 16.488], [6.75, 4.433, 22.308], [8.496, 3.308, 22.014], [1.497, 7.099, 23.405], [3.064, 1.916, 19.758], [9.711, 2.706, 16.368], [8.497, 5.836, 21.825], [3.293, 3.442, 18.426], [6.869, 4.728, 20.043], [6.806, 10.153, 20.169], [1.495, 0.59, 21.825], [10.439, 7.092, 19.806], [6.756, 9.684, 22.303], [6.607, 3.78, 18.286], [3.597, 3.283, 14.713], [1.307, 4.329, 11.711], [8.631, 9.889, 15.304], [6.454, 1.124, 15.711], [10.496, 7.688, 16.41], [2.128, 10.037, 17.845], [3.351, 9.789, 13.477], [9.512, 1.475, 10.535], [1.415, 0.523, 15.392], [8.671, 5.14, 17.948], [2.09, 0.903, 13.66], [8.422, 6.924, 12.139], [8.932, 8.483, 16.744], [1.323, 5.43, 15.531], [6.58, 8.679, 18.783], [10.464, 0.321, 11.573], [5.318, 2.325, 18.72], [7.749, 10.116, 17.813], [7.162, 5.998, 13.082], [5.266, 7.511, 18.032], [3.735, 8.609, 17.511], [8.76, 8.267, 13.256], [6.611, 9.798, 13.593], [5.559, 5.455, 12.528]]}, "run_times": ["melt and quench of 2 cells with the learned potential PET-MAD, 64 runs (168 atoms): 2,288 to 5,323 s each on 4 vCPUs (AMD EPYC, Intel Xeon).", "r²SCAN relaxation, 128 runs (168 atoms): 71 to 881 s each on 16 vCPUs (AMD EPYC, Intel Xeon).", "HSE06 single point, 4 runs (168 atoms): 429 to 846 s each on 16 vCPUs (AMD EPYC, Intel Xeon)."]}